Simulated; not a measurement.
{"formula": "GaAlTe2", "space_group": "P-6m2", "property": "spin–orbit splittings at the band edges", "method": {"name": "r²SCAN with spin–orbit coupling", "program": "dft", "known_error": "In our tests on 11 semiconductors with no atom heavier than tellurium, r²SCAN's split-off energies were typically 5% under the measured ones (in Carrier and Wei, arXiv:cond-mat/0403409), while its gaps are usually too narrow, and its spin splittings have had only one test against measurement (Sakano et al., arXiv:1205.3005)."}, "notes": ["The bands, and so the gap, were made self-consistent with spin–orbit coupling, with no atom moved.", "Coordinates of k are in the reciprocal axes of the conventional cell.", "The remaining notes are on the crystal's structure and ground state.", "Without spin–orbit coupling, a narrow gap in r²SCAN+rVV10 of a compound of Sb, Te, Hg or Tl can be too wide as well as too narrow."], "caution": "The crystal's structure or ground state is in some doubt; see the notes after the results.", "structure": {"cell": {"a": 4.076, "c": 17.142}, "sites": [["Ga", "2g", 0, 0, 0.0708], ["Al", "2h", "1/3", "2/3", 0.4253], ["Te", "2g", 0, 0, 0.3513], ["Te", "2i", "2/3", "1/3", 0.144]], "relaxed_in": "r²SCAN+rVV10", "starting_structure": "a calculated one, made by putting other elements into a structure from the Materials Project or the Crystallography Open Database and relaxing it with the learned potential PET-OMat"}, "values": {"r²SCAN_gap_without_the_coupling_eV": 0.85, "r²SCAN_gap_with_the_coupling_eV": 0.76, "valence_top_at": "Γ", "conduction_bottom_at": "near k = (0.49, 0.01, 0.5)", "valence_spin_splitting_meV": 0, "valence_spin_splitting_coefficient_α_eV_Å": "under 0.05", "conduction_spin_splitting_meV": 23, "conduction_spin_splitting_coefficient_α_eV_Å": 0.55}, "ground_state": {"method": "r²SCAN+rVV10", "program": "dft", "energy_above_hull_meV_per_atom": 14, "magnetic_order": "none"}, "notes_on_the_results": {"notes": ["Without the coupling, neither edge is a threefold level that lies clear of the other bands, so no split-off energy is given.", "Spins at the valence edge: the band's two branches lie within 1 meV of each other. Near Γ they have no splitting that is linear in k, or one with a coefficient under 0.05 eV Å.", "Spins at the conduction edge: the band's two branches lie 23 meV apart. The edge lies 0.021 Å⁻¹ from L, where time reversal makes them meet, and 4.0 meV lower than the band there. Near L they part by 2αk, with a linear coefficient α of 0.55 eV Å along [0 1 0] and next to nothing across it. The spins keep mostly to one axis, along [0 0 1]. Their component along it makes up 100% of their squared length, with each direction of k weighted by its splitting squared. Rashba's pattern makes up 56% of the spins' squared length, with the same weights.", "The remaining notes are on the crystal's structure and ground state.", "The crystal lies 14 meV per atom above another structure of this formula, one from our own calculations in space group Cm."]}, "run_times": {"this_property": ["r²SCAN single point, 2 runs (8 atoms): 11 s (72 k-points) and 16 s (243 k-points) on 4 vCPUs (AMD EPYC).", "r²SCAN single point with band energies, 2 runs (8 atoms, 128 k-points): 17 s (bands at 18 k-points) and 32 s (bands at 79 k-points) on 4 vCPUs (AMD EPYC).", "r²SCAN+SOC single point with band energies (8 atoms, 98 k-points, with a search for the band edges over many further k-points): 31 s on 16 vCPUs (AMD EPYC).", "Together these used 13 vCPU-minutes."]}}